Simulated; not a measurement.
{"formula": "Ti6InSb", "space_group": "Amm2", "property": "plasma frequency and Fermi velocity", "method": {"name": "r²SCAN", "program": "The DFT code and BoltzTraP2 26.3.1", "known_error": "In our tests on 28 metals, its plasma frequencies missed the measured ones by 13% in the median and were mostly too high, most of all in the magnets Fe and FeSn, at 1.7 and 2.6 times the measured."}, "notes": ["BoltzTraP2 interpolated the bands from 135 irreducible k-points. The sums over the Fermi surface are at 300 K, without spin–orbit coupling. The plasma frequency is Drude's, unscreened. All electrons are taken to have one mean free path λ, which isn't calculated. Correlations that make electrons heavier are left out.", "These are the figures of the magnetic order that is given, and can change much with that order.", "The remaining notes are on the crystal's structure and ground state.", "r²SCAN can give a metal moments that are too large, or that the real one lacks, and can choose the wrong order."], "caution": "The crystal's structure or ground state is in some doubt; see the notes after the results.", "structure": {"cell": {"a": 4.734, "b": 6.137, "c": 9.894}, "sites": [["Ti", "2a", 0, 0, 0], ["Ti", "2b", 0.5, 0, 0.2786], ["Ti", "4d", 0, 0.24, 0.7331], ["Ti", "4e", 0.5, 0.2577, 0.0492], ["In", "2a", 0, 0, 0.473], ["Sb", "2b", 0.5, 0, 0.8069]], "relaxed_in": "r²SCAN", "starting_structure": "a calculated one from the Alexandria database"}, "values": {"plasma_frequency_eV": 1.55, "rms_fermi_velocity_1e5_m_per_s": 1.71, "resistivity_times_mean_free_path_1e-16_ohm_m2": 37.4, "lowest_plasma_frequency_eV": 1.14, "highest_plasma_frequency_eV": 1.8, "resistivity_times_mean_free_path_along_best_axis_1e-16_ohm_m2": 27.7, "resistivity_times_mean_free_path_along_worst_axis_1e-16_ohm_m2": 64.1}, "ground_state": {"method": "r²SCAN", "program": "dft", "energy_above_hull_meV_per_atom": 4, "magnetic_order": "antiferromagnetic"}, "notes_on_the_results": {"notes": ["The plasma frequency is 1.80 eV along b, 1.63 along a and 1.14 along c, with a root mean square of 1.55. On their own k-mesh, these sums have 0.57 states per eV and atom at the Fermi level.", "The resistivity times λ is 27.7 × 10⁻¹⁶ Ω m² along b, 35.2 along a and 64.1 along c, with a harmonic mean of 37.4.", "The remaining notes are on the crystal's structure and ground state.", "Against the structure on which the magnetic orders were first compared, the lowest one's relaxation strains the crystal by up to 1.9% and shifts atoms by up to 0.08 Å."]}, "run_times": {"this_property": ["r²SCAN single point with band energies, 3 runs (16 atoms, 336 k-points, spin-polarised): from 73 s (bands at 60 k-points) to 2.6 min (bands at 320 k-points) on 16 vCPUs (AMD EPYC), summing to 5.6 min.", "BoltzTraP2, band interpolation and Boltzmann transport, 2 runs (16 atoms, 24 bands): 4 s (60 irreducible k-points) and 4 s (135 irreducible k-points) on 4 vCPUs (Intel Xeon).", "Together these used 90 vCPU-minutes."]}}